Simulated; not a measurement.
{"formula": "La5Os2O12", "space_group": "C2/m", "property": "effective masses", "method": {"name": "r²SCAN without spin–orbit coupling or phonons, as the bare bands' conductivity masses, averaged over each edge's carriers at 300 K", "program": "The DFT code and BoltzTraP2 26.3.1"}, "notes": ["A carrier's mass is the harmonic mean over directions.", "The distance to the next band is the least at one k-point, among the states within 0.1 eV of the edge.", "The masses are averaged over magnetic domains.", "Spin–orbit coupling on its heavy atoms can change the masses markedly.", "The moments are held in their order, which a real crystal may have lost at 300 K. Another order, even of nearly the same energy, can halve or double a heavy mass.", "The remaining notes are on the crystal's structure and ground state.", "The magnetic orders were compared without spin–orbit coupling, which is strong on Os, and can change which is lowest.", "r²SCAN can choose the wrong magnetic order, or give one to a crystal that really has none."], "caution": "Some of these results are doubtful; see the notes after them.", "structure": {"cell": {"a": 13.147, "b": 5.79, "c": 7.954, "beta": 107.78}, "sites": [["La", "2a", 0, 0, 0], ["La", "4i", 0.3082, 0, 0.1462], ["La", "4i", 0.3122, 0, 0.6663], ["Os", "4h", 0, 0.2185, 0.5], ["O", "4i", 0.001, 0, 0.6928], ["O", "4i", 0.501, 0, 0.6585], ["O", "8j", 0.1554, 0.2504, 0.0774], ["O", "8j", 0.1576, 0.2438, 0.5776]], "relaxed_in": "r²SCAN", "starting_structure": "a calculated one from the Alexandria database"}, "values": {"electron_mass_mₑ": 9.8, "electron_masses_by_direction_mₑ": {"along a": 4.7, "along b": 18, "normal to the ab plane": 28}, "electron_density_of_states_mass_mₑ": 8.1, "effective_density_of_conduction_states_at_300_K_per_cm3": 5.8e+20, "distance_to_the_next_conduction_band_of_its_spin_eV": 0.2, "hole_mass_mₑ": 7.0, "hole_masses_by_direction_mₑ": {"along a": 3.6, "along b": 7.5, "normal to the ab plane": 49}, "hole_density_of_states_mass_mₑ": 5.6, "effective_density_of_valence_states_at_300_K_per_cm3": 3.3e+20, "distance_to_the_next_valence_band_of_its_spin_eV": 0.06}, "ground_state": {"method": "r²SCAN", "program": "dft", "energy_above_hull_meV_per_atom": 44, "magnetic_order": "antiferromagnetic"}, "notes_on_the_results": {"notes": ["The gap of these bands, 0.39 eV, is well under HSE06's, 1.25, but HSE06 can overstate the gaps of such compounds, so either may be the nearer.", "The real crystal may be a metal, without these band edges.", "The magnetic cell is twice as large as the crystal's primitive cell. That folds the bands, so the next band can be the same one, brought from another wavevector.", "The remaining notes are on the crystal's structure and ground state.", "The ground state's band edges weren't searched for again with spin–orbit coupling, so its gap with that may be too wide.", "Without a U, the gap in r²SCAN of a compound with moments on an open d shell can be several times too narrow."], "on_the_method": {"known_error": "We have no test on magnets or on bands as narrow as its electrons' and holes', whose masses depend strongly on the functional, and whose real carriers often hop as small polarons."}}, "run_times": {"this_property": ["r²SCAN single point with band energies, 5 runs (38 atoms, 72 k-points, spin-polarised): from 31 s (bands at 1 k-point) to 7.0 min (bands at 320 k-points) on 16 vCPUs (Intel Xeon), summing to 19 min.", "BoltzTraP2, band interpolation and Boltzmann transport (38 atoms, 10 bands, 312 irreducible k-points): 3 s on 4 vCPUs (AMD EPYC).", "Together these used 5.1 vCPU-hours."]}}